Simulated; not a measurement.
{"series": "on α-cristobalite SiO₂(101) with 4.9 single silanols per nm²: first SiPh(OMe)₃ binds at O–H and loses OMe as MeOH; and in this step H₂O replaces the grafted group's L with OH, releasing HL", "what_changes": "which ligand L reacts", "about": "These values are gathered from the members' own records, and the series may have further members that aren't given here. A pair of members is compared in the methods that have both. The methods disagree on it if two put it in opposite orders, each by more than any stated margin, and it's otherwise too close to tell if one is within that margin. Signs are counted likewise. A percentage is null where the mean size is within the margin. Agreement between methods doesn't show that they're right.", "quantities": [{"quantity": "the barrier from the lowest earlier minimum on the surface to the saddle, in eV", "methods_and_checks": [{"for": ["OMe"], "about": "Plane-wave PAW DFT on slabs in the DFT code, with no zero-point terms. A learned potential proposed the structures, r²SCAN+rVV10 converged them, and any other method is a single point on those. This sort of step missed our check against measurements. Against 4 measured apparent activation energies, of silanes with silica's OH and of water with Al–CH₃, with zero-point terms added, r²SCAN+rVV10 was off by 0.27 eV on average (31% of their mean size), and too low in 2. On the same structures the error was 0.26 eV (30%) in HSE06-D3(BJ), 0.28 eV (33%) in rev-vdW-DF2, 0.48 eV (56%) in RPBE. Of 5 differences over 0.3 eV between those cases, r²SCAN+rVV10 had the right sign in 3, and was off by 0.45 eV (55%) on average. One reference was measured in supercritical CO₂, and one is our slope through two measured rates. No barrier of a metal precursor, or on a nitride, was checked. As a rough test of energies, one molecule's ligand exchanges in r²SCAN+rVV10 released this share of a whole cycle's measured heat, which includes the film's condensation: 72% for Al₂O₃. RPBE has no dispersion term, so can put a state that dispersion binds, as it does a large adsorbed molecule, far too high. The methods' agreement is therefore also counted without it."}, {"for": ["Ph"], "about": "Plane-wave PAW DFT on slabs in the DFT code, with no zero-point terms. A learned potential proposed the structures, r²SCAN+rVV10 converged them, and any other method is a single point on those. This sort of step missed our check against measurements. Against 4 measured apparent activation energies, of silanes with silica's OH and of water with Al–CH₃, with zero-point terms added, r²SCAN+rVV10 was off by 0.27 eV on average (31% of their mean size), and too low in 2. On the same structures the error was 0.26 eV (30%) in HSE06-D3(BJ), 0.28 eV (33%) in rev-vdW-DF2, 0.48 eV (56%) in RPBE. Of 5 differences over 0.3 eV between those cases, r²SCAN+rVV10 had the right sign in 3, and was off by 0.45 eV (55%) on average. One reference was measured in supercritical CO₂, and one is our slope through two measured rates. No barrier of a metal precursor, or on a nitride, was checked. As a rough test of energies, one molecule's ligand exchanges in r²SCAN+rVV10 released this share of a whole cycle's measured heat, which includes the film's condensation: 72% for Al₂O₃. RPBE has no dispersion term, so can put a state that dispersion binds, as it does a large adsorbed molecule, far too high. The methods' agreement is therefore also counted without it. A value “on a cluster” is a hybrid's on the slab, corrected to the named method on a cluster that is cut from it, and so isn't independent of that hybrid's."}], "members": [{"member": "OMe", "note": "Its own record lists a doubt.", "r²SCAN+rVV10": 1.22, "HSE06-D3(BJ)": 1.41, "rev-vdW-DF2": 1.2, "RPBE": 1.41, "ωB97M-V": 1.38}, {"member": "Ph", "r²SCAN+rVV10": 2.08, "CCSD(T) on a cluster": 2.42, "HSE06-D3(BJ)": 2.3, "rev-vdW-DF2": 2.02, "RPBE": 2.2, "ωB97M-V": 2.33}], "agreement": {"margin": 0.03, "all methods but RPBE and CCSD(T) on a cluster": {"on_each_member's_sign": {"agree": 2, "disagree": 0}, "on_each_pair's_order": {"agree": 1, "disagree": 0}}, "all methods": {"on_each_member's_sign": {"agree": 2, "disagree": 0}, "on_each_pair's_order": {"agree": 1, "disagree": 0}}, "HSE06-D3(BJ) against r²SCAN+rVV10": {"on_each_member's_sign": {"agree": 2, "disagree": 0}, "on_each_pair's_order": {"agree": 1, "disagree": 0}, "mean_difference": 0.205, "mean_absolute_difference_as_percent_of_the_mean_size": 12.4, "mean_absolute_difference_in_changes_between_members_as_percent_of_their_mean_size": 3.5}, "rev-vdW-DF2 against r²SCAN+rVV10": {"on_each_member's_sign": {"agree": 2, "disagree": 0}, "on_each_pair's_order": {"agree": 1, "disagree": 0}, "mean_difference": -0.04, "mean_absolute_difference_as_percent_of_the_mean_size": 2.4, "mean_absolute_difference_in_changes_between_members_as_percent_of_their_mean_size": 4.7}, "ωB97M-V against r²SCAN+rVV10": {"on_each_member's_sign": {"agree": 2, "disagree": 0}, "on_each_pair's_order": {"agree": 1, "disagree": 0}, "mean_difference": 0.205, "mean_absolute_difference_as_percent_of_the_mean_size": 12.4, "mean_absolute_difference_in_changes_between_members_as_percent_of_their_mean_size": 10.5}, "RPBE against r²SCAN+rVV10": {"on_each_member's_sign": {"agree": 2, "disagree": 0}, "on_each_pair's_order": {"agree": 1, "disagree": 0}, "mean_difference": 0.155, "mean_absolute_difference_as_percent_of_the_mean_size": 9.4, "mean_absolute_difference_in_changes_between_members_as_percent_of_their_mean_size": 8.1}}}, {"quantity": "the largest rise on the whole way from the reactants to the products, any desorption included, in eV", "methods_and_checks": [{"for": ["OMe"], "about": "Plane-wave PAW DFT on slabs in the DFT code, with no zero-point terms. A learned potential proposed the structures, r²SCAN+rVV10 converged them, and any other method is a single point on those. This sort of step missed our check against measurements. Against 4 measured apparent activation energies, of silanes with silica's OH and of water with Al–CH₃, with zero-point terms added, r²SCAN+rVV10 was off by 0.27 eV on average (31% of their mean size), and too low in 2. On the same structures the error was 0.26 eV (30%) in HSE06-D3(BJ), 0.28 eV (33%) in rev-vdW-DF2, 0.48 eV (56%) in RPBE. Of 5 differences over 0.3 eV between those cases, r²SCAN+rVV10 had the right sign in 3, and was off by 0.45 eV (55%) on average. One reference was measured in supercritical CO₂, and one is our slope through two measured rates. No barrier of a metal precursor, or on a nitride, was checked. As a rough test of energies, one molecule's ligand exchanges in r²SCAN+rVV10 released this share of a whole cycle's measured heat, which includes the film's condensation: 72% for Al₂O₃. RPBE has no dispersion term, so can put a state that dispersion binds, as it does a large adsorbed molecule, far too high. The methods' agreement is therefore also counted without it."}, {"for": ["Ph"], "about": "Plane-wave PAW DFT on slabs in the DFT code, with no zero-point terms. A learned potential proposed the structures, r²SCAN+rVV10 converged them, and any other method is a single point on those. This sort of step missed our check against measurements. Against 4 measured apparent activation energies, of silanes with silica's OH and of water with Al–CH₃, with zero-point terms added, r²SCAN+rVV10 was off by 0.27 eV on average (31% of their mean size), and too low in 2. On the same structures the error was 0.26 eV (30%) in HSE06-D3(BJ), 0.28 eV (33%) in rev-vdW-DF2, 0.48 eV (56%) in RPBE. Of 5 differences over 0.3 eV between those cases, r²SCAN+rVV10 had the right sign in 3, and was off by 0.45 eV (55%) on average. One reference was measured in supercritical CO₂, and one is our slope through two measured rates. No barrier of a metal precursor, or on a nitride, was checked. As a rough test of energies, one molecule's ligand exchanges in r²SCAN+rVV10 released this share of a whole cycle's measured heat, which includes the film's condensation: 72% for Al₂O₃. RPBE has no dispersion term, so can put a state that dispersion binds, as it does a large adsorbed molecule, far too high. The methods' agreement is therefore also counted without it. A value “on a cluster” is a hybrid's on the slab, corrected to the named method on a cluster that is cut from it, and so isn't independent of that hybrid's."}], "members": [{"member": "OMe", "note": "Its own record lists a doubt.", "r²SCAN+rVV10": 1.22, "HSE06-D3(BJ)": 1.41, "rev-vdW-DF2": 1.2, "RPBE": 1.41, "ωB97M-V": 1.38}, {"member": "Ph", "r²SCAN+rVV10": 2.08, "CCSD(T) on a cluster": 2.42, "HSE06-D3(BJ)": 2.3, "rev-vdW-DF2": 2.02, "RPBE": 2.2, "ωB97M-V": 2.33}], "agreement": {"margin": 0.03, "all methods but RPBE and CCSD(T) on a cluster": {"on_each_member's_sign": {"agree": 2, "disagree": 0}, "on_each_pair's_order": {"agree": 1, "disagree": 0}}, "all methods": {"on_each_member's_sign": {"agree": 2, "disagree": 0}, "on_each_pair's_order": {"agree": 1, "disagree": 0}}, "HSE06-D3(BJ) against r²SCAN+rVV10": {"on_each_member's_sign": {"agree": 2, "disagree": 0}, "on_each_pair's_order": {"agree": 1, "disagree": 0}, "mean_difference": 0.205, "mean_absolute_difference_as_percent_of_the_mean_size": 12.4, "mean_absolute_difference_in_changes_between_members_as_percent_of_their_mean_size": 3.5}, "rev-vdW-DF2 against r²SCAN+rVV10": {"on_each_member's_sign": {"agree": 2, "disagree": 0}, "on_each_pair's_order": {"agree": 1, "disagree": 0}, "mean_difference": -0.04, "mean_absolute_difference_as_percent_of_the_mean_size": 2.4, "mean_absolute_difference_in_changes_between_members_as_percent_of_their_mean_size": 4.7}, "ωB97M-V against r²SCAN+rVV10": {"on_each_member's_sign": {"agree": 2, "disagree": 0}, "on_each_pair's_order": {"agree": 1, "disagree": 0}, "mean_difference": 0.205, "mean_absolute_difference_as_percent_of_the_mean_size": 12.4, "mean_absolute_difference_in_changes_between_members_as_percent_of_their_mean_size": 10.5}, "RPBE against r²SCAN+rVV10": {"on_each_member's_sign": {"agree": 2, "disagree": 0}, "on_each_pair's_order": {"agree": 1, "disagree": 0}, "mean_difference": 0.155, "mean_absolute_difference_as_percent_of_the_mean_size": 9.4, "mean_absolute_difference_in_changes_between_members_as_percent_of_their_mean_size": 8.1}}}, {"quantity": "the saddle's energy from the gas, in eV", "methods_and_checks": [{"for": ["OMe"], "about": "Plane-wave PAW DFT on slabs in the DFT code, with no zero-point terms. A learned potential proposed the structures, r²SCAN+rVV10 converged them, and any other method is a single point on those. This sort of step missed our check against measurements. Against 4 measured apparent activation energies, of silanes with silica's OH and of water with Al–CH₃, with zero-point terms added, r²SCAN+rVV10 was off by 0.27 eV on average (31% of their mean size), and too low in 2. On the same structures the error was 0.26 eV (30%) in HSE06-D3(BJ), 0.28 eV (33%) in rev-vdW-DF2, 0.48 eV (56%) in RPBE. Of 5 differences over 0.3 eV between those cases, r²SCAN+rVV10 had the right sign in 3, and was off by 0.45 eV (55%) on average. One reference was measured in supercritical CO₂, and one is our slope through two measured rates. No barrier of a metal precursor, or on a nitride, was checked. As a rough test of energies, one molecule's ligand exchanges in r²SCAN+rVV10 released this share of a whole cycle's measured heat, which includes the film's condensation: 72% for Al₂O₃. RPBE has no dispersion term, so can put a state that dispersion binds, as it does a large adsorbed molecule, far too high. The methods' agreement is therefore also counted without it."}, {"for": ["Ph"], "about": "Plane-wave PAW DFT on slabs in the DFT code, with no zero-point terms. A learned potential proposed the structures, r²SCAN+rVV10 converged them, and any other method is a single point on those. This sort of step missed our check against measurements. Against 4 measured apparent activation energies, of silanes with silica's OH and of water with Al–CH₃, with zero-point terms added, r²SCAN+rVV10 was off by 0.27 eV on average (31% of their mean size), and too low in 2. On the same structures the error was 0.26 eV (30%) in HSE06-D3(BJ), 0.28 eV (33%) in rev-vdW-DF2, 0.48 eV (56%) in RPBE. Of 5 differences over 0.3 eV between those cases, r²SCAN+rVV10 had the right sign in 3, and was off by 0.45 eV (55%) on average. One reference was measured in supercritical CO₂, and one is our slope through two measured rates. No barrier of a metal precursor, or on a nitride, was checked. As a rough test of energies, one molecule's ligand exchanges in r²SCAN+rVV10 released this share of a whole cycle's measured heat, which includes the film's condensation: 72% for Al₂O₃. RPBE has no dispersion term, so can put a state that dispersion binds, as it does a large adsorbed molecule, far too high. The methods' agreement is therefore also counted without it. A value “on a cluster” is a hybrid's on the slab, corrected to the named method on a cluster that is cut from it, and so isn't independent of that hybrid's."}], "members": [{"member": "OMe", "note": "Its own record lists a doubt.", "r²SCAN+rVV10": 0.41, "HSE06-D3(BJ)": 0.62, "rev-vdW-DF2": 0.48, "RPBE": 1.17, "ωB97M-V": 0.63}, {"member": "Ph", "r²SCAN+rVV10": 1.31, "CCSD(T) on a cluster": 1.71, "HSE06-D3(BJ)": 1.56, "rev-vdW-DF2": 1.35, "RPBE": 2.02, "ωB97M-V": 1.61}], "agreement": {"margin": 0.03, "all methods but RPBE and CCSD(T) on a cluster": {"on_each_member's_sign": {"agree": 2, "disagree": 0}, "on_each_pair's_order": {"agree": 1, "disagree": 0}}, "all methods": {"on_each_member's_sign": {"agree": 2, "disagree": 0}, "on_each_pair's_order": {"agree": 1, "disagree": 0}}, "HSE06-D3(BJ) against r²SCAN+rVV10": {"on_each_member's_sign": {"agree": 2, "disagree": 0}, "on_each_pair's_order": {"agree": 1, "disagree": 0}, "mean_difference": 0.23, "mean_absolute_difference_as_percent_of_the_mean_size": 26.7, "mean_absolute_difference_in_changes_between_members_as_percent_of_their_mean_size": 4.4}, "rev-vdW-DF2 against r²SCAN+rVV10": {"on_each_member's_sign": {"agree": 2, "disagree": 0}, "on_each_pair's_order": {"agree": 1, "disagree": 0}, "mean_difference": 0.055, "mean_absolute_difference_as_percent_of_the_mean_size": 6.4, "mean_absolute_difference_in_changes_between_members_as_percent_of_their_mean_size": 3.3}, "ωB97M-V against r²SCAN+rVV10": {"on_each_member's_sign": {"agree": 2, "disagree": 0}, "on_each_pair's_order": {"agree": 1, "disagree": 0}, "mean_difference": 0.26, "mean_absolute_difference_as_percent_of_the_mean_size": 30.2, "mean_absolute_difference_in_changes_between_members_as_percent_of_their_mean_size": 8.9}, "RPBE against r²SCAN+rVV10": {"on_each_member's_sign": {"agree": 2, "disagree": 0}, "on_each_pair's_order": {"agree": 1, "disagree": 0}, "mean_difference": 0.735, "mean_absolute_difference_as_percent_of_the_mean_size": 85.5, "mean_absolute_difference_in_changes_between_members_as_percent_of_their_mean_size": 5.6}}}, {"quantity": "the adsorption energy, in eV", "methods_and_checks": [{"for": ["OMe"], "about": "Plane-wave PAW DFT on slabs in the DFT code, with no zero-point terms. A learned potential proposed the structures, r²SCAN+rVV10 converged them, and any other method is a single point on those. This sort of step missed our check against measurements. Against 4 measured apparent activation energies, of silanes with silica's OH and of water with Al–CH₃, with zero-point terms added, r²SCAN+rVV10 was off by 0.27 eV on average (31% of their mean size), and too low in 2. On the same structures the error was 0.26 eV (30%) in HSE06-D3(BJ), 0.28 eV (33%) in rev-vdW-DF2, 0.48 eV (56%) in RPBE. Of 5 differences over 0.3 eV between those cases, r²SCAN+rVV10 had the right sign in 3, and was off by 0.45 eV (55%) on average. One reference was measured in supercritical CO₂, and one is our slope through two measured rates. No barrier of a metal precursor, or on a nitride, was checked. As a rough test of energies, one molecule's ligand exchanges in r²SCAN+rVV10 released this share of a whole cycle's measured heat, which includes the film's condensation: 72% for Al₂O₃. RPBE has no dispersion term, so can put a state that dispersion binds, as it does a large adsorbed molecule, far too high. The methods' agreement is therefore also counted without it."}, {"for": ["Ph"], "about": "Plane-wave PAW DFT on slabs in the DFT code, with no zero-point terms. A learned potential proposed the structures, r²SCAN+rVV10 converged them, and any other method is a single point on those. This sort of step missed our check against measurements. Against 4 measured apparent activation energies, of silanes with silica's OH and of water with Al–CH₃, with zero-point terms added, r²SCAN+rVV10 was off by 0.27 eV on average (31% of their mean size), and too low in 2. On the same structures the error was 0.26 eV (30%) in HSE06-D3(BJ), 0.28 eV (33%) in rev-vdW-DF2, 0.48 eV (56%) in RPBE. Of 5 differences over 0.3 eV between those cases, r²SCAN+rVV10 had the right sign in 3, and was off by 0.45 eV (55%) on average. One reference was measured in supercritical CO₂, and one is our slope through two measured rates. No barrier of a metal precursor, or on a nitride, was checked. As a rough test of energies, one molecule's ligand exchanges in r²SCAN+rVV10 released this share of a whole cycle's measured heat, which includes the film's condensation: 72% for Al₂O₃. RPBE has no dispersion term, so can put a state that dispersion binds, as it does a large adsorbed molecule, far too high. The methods' agreement is therefore also counted without it. A value “on a cluster” is a hybrid's on the slab, corrected to the named method on a cluster that is cut from it, and so isn't independent of that hybrid's."}], "members": [{"member": "OMe", "note": "Its own record lists a doubt.", "r²SCAN+rVV10": -0.8, "HSE06-D3(BJ)": -0.8, "rev-vdW-DF2": -0.72, "RPBE": -0.24, "ωB97M-V": -0.75}, {"member": "Ph", "r²SCAN+rVV10": -0.77, "CCSD(T) on a cluster": -0.71, "HSE06-D3(BJ)": -0.74, "rev-vdW-DF2": -0.67, "RPBE": -0.18, "ωB97M-V": -0.72}], "agreement": {"margin": 0.03, "all methods but RPBE and CCSD(T) on a cluster": {"on_each_member's_sign": {"agree": 2, "disagree": 0}, "on_each_pair's_order": {"agree": 0, "disagree": 0, "too_close_to_tell": 1}}, "all methods": {"on_each_member's_sign": {"agree": 2, "disagree": 0}, "on_each_pair's_order": {"agree": 0, "disagree": 0, "too_close_to_tell": 1}}, "HSE06-D3(BJ) against r²SCAN+rVV10": {"on_each_member's_sign": {"agree": 2, "disagree": 0}, "on_each_pair's_order": {"agree": 0, "disagree": 0, "too_close_to_tell": 1}, "mean_difference": 0.015, "mean_absolute_difference_as_percent_of_the_mean_size": 1.9, "mean_absolute_difference_in_changes_between_members_as_percent_of_their_mean_size": 100.0}, "rev-vdW-DF2 against r²SCAN+rVV10": {"on_each_member's_sign": {"agree": 2, "disagree": 0}, "on_each_pair's_order": {"agree": 0, "disagree": 0, "too_close_to_tell": 1}, "mean_difference": 0.09, "mean_absolute_difference_as_percent_of_the_mean_size": 11.5, "mean_absolute_difference_in_changes_between_members_as_percent_of_their_mean_size": 66.7}, "ωB97M-V against r²SCAN+rVV10": {"on_each_member's_sign": {"agree": 2, "disagree": 0}, "on_each_pair's_order": {"agree": 0, "disagree": 0, "too_close_to_tell": 1}, "mean_difference": 0.05, "mean_absolute_difference_as_percent_of_the_mean_size": 6.4, "mean_absolute_difference_in_changes_between_members_as_percent_of_their_mean_size": 0.0}, "RPBE against r²SCAN+rVV10": {"on_each_member's_sign": {"agree": 2, "disagree": 0}, "on_each_pair's_order": {"agree": 0, "disagree": 0, "too_close_to_tell": 1}, "mean_difference": 0.575, "mean_absolute_difference_as_percent_of_the_mean_size": 73.2, "mean_absolute_difference_in_changes_between_members_as_percent_of_their_mean_size": 100.0}}}, {"quantity": "the reaction energy, in eV", "methods_and_checks": [{"for": ["OMe"], "about": "Plane-wave PAW DFT on slabs in the DFT code, with no zero-point terms. A learned potential proposed the structures, r²SCAN+rVV10 converged them, and any other method is a single point on those. This sort of step missed our check against measurements. Against 4 measured apparent activation energies, of silanes with silica's OH and of water with Al–CH₃, with zero-point terms added, r²SCAN+rVV10 was off by 0.27 eV on average (31% of their mean size), and too low in 2. On the same structures the error was 0.26 eV (30%) in HSE06-D3(BJ), 0.28 eV (33%) in rev-vdW-DF2, 0.48 eV (56%) in RPBE. Of 5 differences over 0.3 eV between those cases, r²SCAN+rVV10 had the right sign in 3, and was off by 0.45 eV (55%) on average. One reference was measured in supercritical CO₂, and one is our slope through two measured rates. No barrier of a metal precursor, or on a nitride, was checked. As a rough test of energies, one molecule's ligand exchanges in r²SCAN+rVV10 released this share of a whole cycle's measured heat, which includes the film's condensation: 72% for Al₂O₃. RPBE has no dispersion term, so can put a state that dispersion binds, as it does a large adsorbed molecule, far too high. The methods' agreement is therefore also counted without it."}, {"for": ["Ph"], "about": "Plane-wave PAW DFT on slabs in the DFT code, with no zero-point terms. A learned potential proposed the structures, r²SCAN+rVV10 converged them, and any other method is a single point on those. This sort of step missed our check against measurements. Against 4 measured apparent activation energies, of silanes with silica's OH and of water with Al–CH₃, with zero-point terms added, r²SCAN+rVV10 was off by 0.27 eV on average (31% of their mean size), and too low in 2. On the same structures the error was 0.26 eV (30%) in HSE06-D3(BJ), 0.28 eV (33%) in rev-vdW-DF2, 0.48 eV (56%) in RPBE. Of 5 differences over 0.3 eV between those cases, r²SCAN+rVV10 had the right sign in 3, and was off by 0.45 eV (55%) on average. One reference was measured in supercritical CO₂, and one is our slope through two measured rates. No barrier of a metal precursor, or on a nitride, was checked. As a rough test of energies, one molecule's ligand exchanges in r²SCAN+rVV10 released this share of a whole cycle's measured heat, which includes the film's condensation: 72% for Al₂O₃. RPBE has no dispersion term, so can put a state that dispersion binds, as it does a large adsorbed molecule, far too high. The methods' agreement is therefore also counted without it. A value “on a cluster” is a hybrid's on the slab, corrected to the named method on a cluster that is cut from it, and so isn't independent of that hybrid's."}], "members": [{"member": "OMe", "note": "Its own record lists a doubt.", "r²SCAN+rVV10": -0.05, "HSE06-D3(BJ)": -0.04, "rev-vdW-DF2": -0.03, "RPBE": -0.16, "ωB97M-V": -0.03}, {"member": "Ph", "r²SCAN+rVV10": -1.1, "HSE06-D3(BJ)": -0.95, "rev-vdW-DF2": -0.99, "RPBE": -1.15, "ωB97M-V": -1.04}], "agreement": {"margin": 0.03, "all methods but RPBE": {"on_each_member's_sign": {"agree": 1, "disagree": 0, "too_close_to_tell": 1}, "on_each_pair's_order": {"agree": 1, "disagree": 0}}, "all methods": {"on_each_member's_sign": {"agree": 1, "disagree": 0, "too_close_to_tell": 1}, "on_each_pair's_order": {"agree": 1, "disagree": 0}}, "HSE06-D3(BJ) against r²SCAN+rVV10": {"on_each_member's_sign": {"agree": 2, "disagree": 0}, "on_each_pair's_order": {"agree": 1, "disagree": 0}, "mean_difference": 0.08, "mean_absolute_difference_as_percent_of_the_mean_size": 13.9, "mean_absolute_difference_in_changes_between_members_as_percent_of_their_mean_size": 13.3}, "rev-vdW-DF2 against r²SCAN+rVV10": {"on_each_member's_sign": {"agree": 1, "disagree": 0, "too_close_to_tell": 1}, "on_each_pair's_order": {"agree": 1, "disagree": 0}, "mean_difference": 0.065, "mean_absolute_difference_as_percent_of_the_mean_size": 11.3, "mean_absolute_difference_in_changes_between_members_as_percent_of_their_mean_size": 8.6}, "ωB97M-V against r²SCAN+rVV10": {"on_each_member's_sign": {"agree": 1, "disagree": 0, "too_close_to_tell": 1}, "on_each_pair's_order": {"agree": 1, "disagree": 0}, "mean_difference": 0.04, "mean_absolute_difference_as_percent_of_the_mean_size": 7.0, "mean_absolute_difference_in_changes_between_members_as_percent_of_their_mean_size": 3.8}, "RPBE against r²SCAN+rVV10": {"on_each_member's_sign": {"agree": 2, "disagree": 0}, "on_each_pair's_order": {"agree": 1, "disagree": 0}, "mean_difference": -0.08, "mean_absolute_difference_as_percent_of_the_mean_size": 13.9, "mean_absolute_difference_in_changes_between_members_as_percent_of_their_mean_size": 5.7}}}]}